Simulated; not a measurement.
{"formula": "MnPS3", "space_group": "P-31m", "property": "one free layer's structure and bands, and the energy to peel it off the crystal", "method": {"name": "r²SCAN+rVV10, with HSE06 for the gap that is marked so", "program": "dft", "known_error": "Layers with moments or a Hubbard U are all but untested against measurement, and in our tests of r²SCAN+rVV10 on others its exfoliation energies lay within the wide scatter of measurements for three crystals and 35% under the one measurement for a fourth, the gaps of 11 monolayers were on average a fifth narrower than tunnelling spectra give on a substrate (which itself narrows them), and the ionisation energies of three dichalcogenides were within 0.15 eV of the usual values on a substrate, so that with the narrow gaps their affinities came out 0.4 to 0.6 eV too large, while wide-gap BN's ionisation energy was 1.5 eV too small. Those tests were all without HSE06."}, "notes": ["The layer's values leave out spin–orbit coupling.", "The free layer keeps the order of spins that it has within the crystal, and no other was tried.", "The shortest contact between the crystal's layers is S–S.", "The layer was relaxed with about 14 Å of vacuum between its images, keeping its symmetry, and wasn't tested for distortions or unstable vibrations. Its cell is converged to about 0.3% by its stress, with any steps made between relaxations in fixed cells.", "The space group and the ground state are the bulk crystal's, as are the sizes of the errors in the later notes, though their warnings about the method hold for the layer too.", "The remaining notes are on the crystal's structure and ground state.", "Without a U, the gap in r²SCAN+rVV10 of a compound with moments on an open d shell can be several times too narrow.", "r²SCAN+rVV10 can choose the wrong magnetic order, or give one to a crystal that really has none."], "caution": "Some of these results are doubtful; see the notes after them.", "structure": {"free_layer": {"layer_group_in_its_standard_setting": "p-31m", "cell": {"a": 6.029, "b": 6.029, "gamma": 120.0}, "columns": ["element", "x", "y", "height_Å", "moment_within_its_sphere_μB"], "atoms": [["Mn", 0.3333, 0.6667, 0.0, 4.34], ["Mn", 0.6667, 0.3333, 0.0, -4.34], ["P", 0.0, 0.0, -1.098, 0.0], ["P", 0.0, 0.0, 1.098, 0.0], ["S", 0.0, 0.6747, -1.619, 0.0], ["S", 0.3253, 0.3253, -1.619, 0.0], ["S", 0.6747, 0.0, -1.619, 0.0], ["S", 0.0, 0.3253, 1.619, 0.0], ["S", 0.3253, 0.0, 1.619, 0.0], ["S", 0.6747, 0.6747, 1.619, 0.0]], "relaxed_in": "r²SCAN+rVV10"}, "bulk_crystal": {"cell": {"a": 6.029, "c": 6.502}, "sites": [["Mn", "2c", "1/3", "2/3", 0], ["P", "2e", 0, 0, 0.169], ["S", "6k", 0.3257, 0, 0.2486]], "relaxed_in": "r²SCAN+rVV10", "starting_structure": "a calculated one from the Open Quantum Materials Database"}}, "values": {"exfoliation_energy_meV_per_Å2": 15.7, "exfoliation_energy_meV_per_atom": 50, "exfoliation_energy_from_a_better_stacking_meV_per_Å2": 16.4, "layer_band_gap_eV": 2.07, "layer_gap_is_direct": true, "layer_valence_top_at": "K", "layer_conduction_bottom_at": "K", "layer_band_gap_hse06_eV": 3.12, "layer_ionisation_energy_eV": 6.19, "layer_electron_affinity_eV": 4.12, "layer_magnetic_order": "antiferromagnetic", "layer_thickness_between_outermost_nuclei_Å": 3.24, "layer_strain_when_freed_percent": 0.0, "layer_spacing_in_the_crystal_Å": 6.5, "shortest_contact_between_layers_Å": 3.81}, "ground_state": {"method": "r²SCAN+rVV10", "program": "dft", "energy_above_hull_meV_per_atom": 0, "magnetic_order": "antiferromagnetic"}, "notes_on_the_results": {"notes": ["By an estimate from runs of rigid layers, the crystal would gain 0.7 meV/Å² by sliding its layers to another stacking.", "Where the edges lie is less sure than the gap, since other valleys may come close.", "In HSE06, by the DFT code, at the same positions and without spin–orbit coupling, the layer's gap is 3.12 eV. The crystal's gap in HSE06 is 2.94 eV."]}, "run_times": {"this_property": ["r²SCAN+rVV10 single point, 6 runs (20 atoms, 48 k-points, spin-polarised): 7 to 17 s each on 16 vCPUs (AMD EPYC), summing to 75 s.", "r²SCAN+rVV10 single point, 2 runs (10 atoms, 16 k-points, spin-polarised, cell with vacuum): 11 to 12 s each on 4 vCPUs (AMD EPYC).", "r²SCAN+rVV10 relaxation in a fixed cell, 2 runs (10 atoms, 16 k-points, spin-polarised, cell with vacuum): 9 s (5 steps) and 10 s (4 steps) on 16 vCPUs (AMD EPYC).", "r²SCAN+rVV10 single point with band energies, 2 runs (10 atoms, 16 k-points, spin-polarised, cell with vacuum): 8 s (bands at 15 k-points) and 12 s (bands at 18 k-points) on 16 vCPUs (AMD EPYC).", "HSE06 single point with band energies, 2 runs (spin-polarised): 38 s (10 atoms, 12 k-points, bands at 2 k-points, cell with vacuum) and 67 s (20 atoms, 32 k-points, bands at 3 k-points) on 16 vCPUs (AMD EPYC).", "Together these used 60 vCPU-minutes."]}}